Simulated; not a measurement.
{"formula": "AgIn0.9Al0.1O2", "space_group": "R-3m", "property": "random alloy", "of": {"alloy": "AgIn1-xAlxO2", "x": 0.1}, "method": {"name": "r²SCAN on a special quasirandom cell of 120 atoms, at 0 K and without the entropy of mixing; the gap is HSE06's without spin–orbit coupling, self-consistent on one k-point, plus what a dense mesh adds in the end members, and with degenerate band edges averaged", "program": "The DFT code, and icet 4.0 for the arrangement", "known_error": "In our tests on 80 compounds of Cu or Ag, HSE06 missed the measured gap by 0.35 eV on average, and was usually too narrow."}, "notes": ["In our tests two codes' mixing energies differed by up to 1.3 meV per atom, which here would be 0.06 eV in the interaction parameter.", "The cell holds only 3 Al atoms, so it is a rough stand-in for a random alloy, above all for the bowing.", "The distances are means over each shared site's 6 nearest atoms.", "Coordinates of k are in the reciprocal axes of the conventional cell."], "values": {"band_gap_eV": 1.7, "band_gap_with_spin_orbit_eV": 1.69, "gap_type": "indirect", "valence_top_at": "near k = (0.16, 0.42, 1)", "conduction_bottom_at": "Γ", "least_direct_gap_at_the_points_calculated_eV": 2.69, "bowing_at_this_x_eV": 0.36, "end_members_gaps_in_this_structure_eV": {"AgInO2": 1.62, "AgAlO2": 2.81}, "mixing_energy_meV_per_atom": 13.6, "interaction_parameter_eV_per_shared_site": 0.604, "formation_energy_eV_per_atom": -1.323, "density_g_per_cm3": 7.12, "volume_Å3_per_atom": 14.34, "volume_above_vegards_law_percent": -0.1, "mean_nearest_neighbour_distances_Å": {"In–O": 2.18, "Al–O": 1.96}}, "structure": {"cell": {"a": 3.243, "c": 18.887}, "sites": [["Ag", "3a", 0, 0, 0], [{"In": 0.9, "Al": 0.1}, "3b", 0, 0, 0.5], ["O", "6c", 0, 0, 0.1104]], "relaxed_in": "r²SCAN", "starting_structure": "one between the relaxed AgInO2 and AgAlO2, both begun in the structure of AgInO2, which is a measured one from the Crystallography Open Database"}, "ground_state": {"method": "r²SCAN", "program": "dft", "energy_above_hull_meV_per_atom": 14}, "notes_on_the_results": {"notes": ["The structure is the supercell's average, in AgInO2's symmetry, and the atoms lie up to 0.28 Å from its sites. A learned potential took the relaxation's first steps, and DFT finished it.", "The formation energy is relative to fcc Ag, tetragonal In, fcc Al and O₂ molecules."]}, "run_times": {"this_property": ["r²SCAN single point, 6 runs: from 3 s (4 atoms, 196 k-points, spin-polarised) to 10 s (8 atoms, 128 k-points, spin-polarised, light settings) on 4 vCPUs (AMD EPYC), summing to 33 s.", "r²SCAN relaxation (4 atoms, 432 k-points, 5 steps): 5 s on 4 vCPUs (AMD EPYC).", "r²SCAN single point with band energies, 2 runs (4 atoms, 400 k-points): 5 s (bands at 33 k-points) and 9 s (bands at 214 k-points) on 4 vCPUs (AMD EPYC).", "The learned potential PET-MAD, first guess at the structure, which DFT may not use (4 atoms): 11 s on 4 vCPUs (AMD EPYC).", "r²SCAN single point, 4 runs (4 atoms): from 6 s (1,024 k-points) to 10 s (240 k-points) on 4 vCPUs (Intel Xeon), summing to 32 s.", "r²SCAN relaxation, 3 runs (4 atoms): from 7 s (196 k-points, 2 steps) to 10 s (196 k-points, 6 steps) on 4 vCPUs (Intel Xeon), summing to 26 s.", "r²SCAN relaxation (120 atoms, 2×2×2 k-mesh, 4 steps): 2.6 min on 16 vCPUs (Intel Xeon).", "r²SCAN single point with band energies, 4 runs (4 atoms): from 5 s (256 k-points, bands at 155 k-points) to 7 s (30 k-points, bands at 5 k-points) on 4 vCPUs (Intel Xeon), summing to 24 s.", "r²SCAN single point with band energies (120 atoms, 1 k-point, bands at 16 k-points): 2.4 min on 16 vCPUs (Intel Xeon).", "The learned potential PET-MAD, relaxations of the shaken end members, with the choice of their supercell (120 atoms): 67 s on 4 vCPUs (AMD EPYC).", "HSE06 single point with band energies, 4 runs (4 atoms, bands at 5 k-points): from 5 s to 16 s (both of those: 256 k-points) on 16 vCPUs, summing to 49 s.", "icet and the learned potential PET-MAD, search for a special quasirandom structure, and its relaxation to start DFT from (120 atoms): 77 s on 4 vCPUs (AMD EPYC).", "r²SCAN+SOC single point with band energies, 2 runs (4 atoms, 30 k-points, bands at 5 k-points): 8 to 12 s each on 4 vCPUs (Intel Xeon).", "HSE06 single point with unfolded bands (120 atoms, 1 k-point, bands at 4 k-points): 49 min on 32 vCPUs (Intel Xeon).", "Together these used 28 vCPU-hours.", "Its runs, timed or not, include those on its pure end members."]}}